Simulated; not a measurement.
{"formula": "BaSnP2", "space_group": "C2/c", "property": "Mössbauer parameters", "of": {"nucleus": "119Sn"}, "method": {"name": "r²SCAN+rVV10", "program": "dft", "known_error": "In our tests its isomer shifts missed 27 measured ones by 0.12 mm/s on average, and its splittings were typically a quarter off, and too large for tin(II)."}, "notes": ["The parameters are for atoms at rest. Velocities are for the γ ray of 23.87 keV. The splitting has the sign of eQVzz, for the excited level's tabulated quadrupole moment Q of −132 mb (Stone, IAEA, INDC(NDS)-0833, 2021). A site's number counts its element's sites in the structure's order.", "The isomer shift is against CaSnO₃ or SnO₂, from the density at the nucleus by a straight line that is fitted to the measured shifts of 27 sites. How well it ranks similar crystals hasn't been tested.", "Spin–orbit coupling is left out, which can move the gradients at and beside Sn. In our tests it moved some heavy elements' by next to nothing, and Bi's in Bi₂Se₃ by over half.", "The remaining notes are on the crystal's structure and ground state.", "The gap in r²SCAN+rVV10 is typically 20 to 30% too narrow, by our tests."], "values": {"sites": {"Sn1": {"isomer_shift_mm_per_s": 1.52, "quadrupole_splitting_mm_per_s": -0.2, "Vzz_1e21_V_per_m2": 2.23, "asymmetry": 0.6, "Vzz_axis": "at 65° to its shortest bond (to P)"}, "Sn2": {"isomer_shift_mm_per_s": 1.56, "quadrupole_splitting_mm_per_s": 0.22, "Vzz_1e21_V_per_m2": -2.5, "asymmetry": 0.65, "Vzz_axis": "at 16° to its shortest bond (to P)"}}, "mean_isomer_shift_mm_per_s": 1.54}, "structure": {"cell": {"a": 11.195, "b": 11.154, "c": 15.072, "beta": 100.62}, "sites": [["Ba", "8f", 0.0204, 0.1735, 0.3908], ["Ba", "8f", 0.2053, 0.4523, 0.1196], ["Sn", "8f", 0.1019, 0.1866, 0.6552], ["Sn", "8f", 0.1454, 0.4364, 0.8418], ["P", "4e", 0, 0.4152, 0.25], ["P", "4e", 0, 0.9491, 0.25], ["P", "8f", 0.0291, 0.3324, 0.9461], ["P", "8f", 0.1875, 0.0434, 0.5538], ["P", "8f", 0.2344, 0.1943, 0.2478]], "relaxed_in": "r²SCAN+rVV10", "starting_structure": "a calculated one from the Alexandria database"}, "ground_state": {"method": "r²SCAN+rVV10", "program": "dft", "energy_above_hull_meV_per_atom": 21, "magnetic_order": "none"}, "notes_on_the_results": {"notes": ["By Löwdin's projections, Sn1's valence shell holds 1.20 s and 2.26 p electrons, of which the p orbital along the axis of Vzz holds 0.74 electrons, and the two across it 0.76 each on average; Sn2's valence shell holds 1.22 s and 2.24 p electrons, of which the p orbital along the axis of Vzz holds 0.76 electrons, and the two across it 0.74 each on average. These counts move charge from anions to cations, so they compare only between sites with like neighbours, and to about 0.03 electron. In our tests an imbalance of under 0.2 electron followed the gradient poorly. In a few test crystals an s electron was worth about +3.6 mm/s of shift, and a p electron −0.4."]}, "run_times": {"this_property": ["r²SCAN+rVV10 single point with electric field gradients (32 atoms, 48 k-points): 31 s on 16 vCPUs (Intel Xeon).", "r²SCAN+rVV10 single point (32 atoms, 48 k-points): 45 s on 16 vCPUs (Intel Xeon).", "Together these used 20 vCPU-minutes."]}}